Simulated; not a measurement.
{"material": "amorphous Ge₃₁Ga₁₁Se₅₈", "nominal_atomic_percent": {"Ga": 11.0, "Ge": 31.0, "Se": 58.0}, "how_its_cells_were_made": "A learned potential (a NEP) cooled 6 melts of about 100 atoms (starting temperature 1200 K) at 0.7 K/ps, under 0.3 GPa, and another, PET-MAD, annealed them. VASP, in r²SCAN+rVV10 without spin, then relaxed each glass's atoms and volume at 0 K. The melts were cooled under a load, which was chosen to bring six trial glasses near their measured densities. So fast a quench leaves more disorder than a real glass has, and the composition may really crystallise or unmix.", "cell": "Number 4 of 6. One cell's values scatter about the glass's.", "atoms_in_the_cell": {"Ga": 12, "Ge": 32, "Se": 60}, "structure": {"method": "A learned potential's quench, last relaxed in r²SCAN+rVV10 by our DFT code.", "cubic_cell_side_angstrom": 14.171, "positions_angstrom": {"Ga": [[2.41, 12.06, 12.59], [11.09, 6.24, 10.17], [8.78, 0.01, 5.3], [12.36, 6.23, 0.22], [6.0, 0.3, 3.01], [13.66, 3.29, 0.86], [1.73, 8.26, 5.56], [5.05, 11.62, 9.71], [5.45, 13.0, 6.47], [11.8, 3.17, 12.08], [2.05, 8.8, 10.58], [7.84, 8.69, 13.81]], "Ge": [[6.15, 3.83, 9.31], [7.89, 5.06, 0.93], [13.55, 13.89, 1.43], [0.59, 3.17, 7.53], [7.62, 6.9, 7.41], [5.79, 11.39, 13.73], [3.65, 0.83, 0.27], [3.76, 7.85, 13.75], [7.74, 11.56, 12.13], [10.29, 10.63, 5.34], [13.47, 10.79, 11.46], [6.09, 11.24, 3.87], [11.17, 11.58, 1.55], [1.05, 4.87, 5.27], [4.21, 1.36, 10.53], [8.37, 14.03, 9.62], [4.33, 5.34, 5.04], [1.54, 11.49, 8.55], [0.24, 5.78, 11.96], [11.99, 0.69, 4.64], [8.16, 4.78, 11.98], [5.99, 7.64, 2.47], [13.39, 0.23, 8.29], [1.33, 1.78, 3.5], [11.24, 14.17, 9.58], [5.63, 2.73, 6.05], [10.8, 7.81, 7.53], [10.91, 12.96, 12.79], [8.79, 2.44, 2.7], [13.1, 8.66, 3.14], [4.56, 9.09, 6.97], [2.38, 7.93, 3.22]], "Se": [[9.43, 7.08, 5.76], [0.79, 8.88, 1.72], [6.44, 5.76, 10.74], [8.59, 13.83, 12.19], [9.02, 6.51, 13.49], [11.33, 11.87, 10.51], [6.92, 1.97, 10.56], [3.42, 2.38, 12.69], [7.93, 8.87, 2.02], [13.62, 7.51, 5.15], [0.28, 1.31, 14.08], [13.86, 3.75, 10.99], [2.25, 6.41, 10.95], [4.13, 9.07, 1.9], [2.09, 9.65, 12.86], [10.68, 13.03, 6.16], [11.24, 14.12, 1.99], [9.3, 7.71, 9.46], [13.56, 3.21, 3.25], [3.89, 3.44, 9.03], [6.52, 10.83, 6.38], [0.09, 9.41, 9.4], [12.13, 0.81, 11.75], [13.42, 11.79, 0.39], [2.68, 5.51, 3.12], [7.45, 4.21, 7.32], [2.54, 12.91, 0.63], [4.64, 12.64, 11.87], [0.55, 5.49, 0.24], [7.45, 11.3, 9.71], [12.45, 7.25, 12.09], [0.61, 13.71, 3.51], [5.96, 0.3, 0.62], [7.62, 3.19, 13.64], [7.97, 12.99, 3.34], [7.07, 0.57, 6.88], [11.37, 7.57, 1.92], [9.05, 4.92, 2.91], [5.62, 5.74, 1.1], [11.62, 9.97, 7.3], [4.25, 9.31, 9.55], [9.85, 2.16, 4.91], [2.55, 10.39, 6.18], [3.97, 13.2, 8.28], [11.38, 3.93, 0.17], [5.76, 8.94, 12.66], [10.02, 4.07, 10.59], [5.79, 7.38, 4.79], [4.37, 13.18, 4.27], [3.23, 2.26, 2.17], [12.62, 2.11, 6.94], [0.75, 12.79, 11.07], [12.39, 10.88, 3.77], [14.1, 12.58, 6.98], [6.41, 2.6, 3.63], [2.28, 2.48, 5.58], [12.41, 6.18, 8.23], [1.15, 1.38, 9.12], [2.7, 6.33, 6.73], [9.48, 10.02, 12.72]]}}, "density": {"method": "The volume that VASP's r²SCAN+rVV10 gave after the learned potential's quench.", "known_error": "It was about 4% under the measured density in 32 chalcogenide glasses and films.", "g_per_cm3": 4.61}, "thermal_conductivity": {"method": "Calculated by the harmonic theory of Allen and Feldman, in r²SCAN+rVV10 without spin, by our plane-wave PAW DFT code. That relaxed the cell's atoms again at its volume, to 0.003 eV/Å, and found its force constants by perturbation theory, at 420 eV and Γ. They were interpolated to 4×4×4 wavevectors, with the long-ranged forces of the Born charges. A mode's diffusivity sums its couplings to the others by the heat flux, and we gave that sum's delta function a Gaussian's standard deviation of 0.4 meV, which is four spacings of the lower half of the modes. The modes have Bose–Einstein statistics, and the structure is frozen at every temperature. Anharmonicity, the long free paths of sound waves, any electrons' heat and a film's interfaces are left out.", "known_error": "It usually reads low, and it failed its check on changes. For about 35 chalcogenide glasses and films at room temperature, it gave a median of about 0.75 of the measured value, and 0.6 to 1.15 for eight in ten. Most bulk selenides read about 0.7, as did Ge₂Sb₂Te₅, the best-measured film, while one laboratory's films and two Te-rich glasses mostly read high. It followed the changes among bulk Ge–Ga–Se glasses, but among like tellurides it did worse than assuming none. Other temperatures are unchecked, and many such glasses soften or crystallise below 600 K.", "at_300_k_w_per_m_k": 0.191, "along_x_y_and_z_at_300_k_w_per_m_k": [0.181, 0.191, 0.203], "by_temperature_w_per_m_k": {"100 K": 0.168, "150 K": 0.181, "200 K": 0.187, "250 K": 0.19, "300 K": 0.191, "400 K": 0.193, "500 K": 0.194, "600 K": 0.194}}, "dielectric_response": {"method": "Perturbation theory in r²SCAN+rVV10 by our DFT code, on one shifted k-point, with the ions' part from the harmonic modes at Γ. One soft mode can dominate that part in a cell.", "known_error": "These weren't checked against measurements, and defect levels in a quenched cell's gap can inflate them. In 99 chalcogenide cells the electronic constant was a median 6% above that of a method in VASP, and the static one 9%.", "electronic_dielectric_constant": 8.28, "static_dielectric_constant": 14.3, "mean_born_charges_e": {"Ga": 2.43, "Ge": 2.37, "Se": -1.75}}, "run_times": ["r²SCAN+rVV10 relaxation, perturbation theory with a field and Allen–Feldman sums in our DFT code (104 atoms): 3,815 s on 16 vCPUs (AMD EPYC)."]}